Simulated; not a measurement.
{"material": "amorphous Zn₇₃In₁₃Hf₉Sn₅ oxide", "family": "amorphous oxide semiconductors", "design": {"base": "Zn", "second": "Sn", "second_percent": 5, "third": "In", "third_percent": 13, "fourth": "Hf", "fourth_percent": 9}, "nominal_atomic_percent": {"Hf": 4.08, "In": 5.9, "O": 54.65, "Sn": 2.27, "Zn": 33.11}, "method": "One cell of this glass, which learned potentials quenched from the melt and DFT then relaxed. One cell's values scatter about the glass's. Springs kept the hot anions from pairing. So fast a quench leaves more disorder than a real glass has, and the composition may really crystallise or unmix. VASP then calculated the cells in r²SCAN+rVV10 at one k-point, without spin. A cell counts as relaxed if no force is over 0.15 eV/Å. A learned potential proposes how the ions follow a strain or a field, and directions in which it slides are pinned. That can leave one cell's modulus a fifth too high. The moduli are Voigt's averages, an upper bound. Neighbours are counted within 1.32 times the cation's usual distance to its three nearest anions, and their means are over the cations. The mean bond length averages each kind of bond's median. The formation energy is from the elements' crystals and molecules, whose runs had their own cutoff and k-meshes, with no correction. The electrons' responses are plain r²SCAN's. ε∞ is from our DFT code, by perturbation theory on a 3×3×3 mesh, with the cells as VASP had relaxed them. The ions' part of κ is VASP's, with Born charges from a finite field at one k-point. The spectrum is VASP's, of independent electrons on a 3×3×3 mesh, with the empty bands raised by HSE06's shift. Tauc's line is fitted where α is 30,000 to 200,000 per cm, and no gap is given where it ends well below the cells' lowest transitions. The index is at 633 nm, from our DFT code's ε∞, with that spectrum's dispersion.", "check_against_measurements": {"summary": "Against measurements on dense films and bulk glasses of oxides and oxynitrides, this method's mean error, and its root-mean-square error in a change, were: density 1% low and 5% (45 cases); Young's modulus 18% low and 21% (29 cases); index 1% high and 3% (34 cases); dielectric constant κ 3% low and 37% (76 cases); Tauc gap 13% low and 23% (31 cases, and 1 with no value). Over amorphous materials of all sorts, they were 1% high and 2% for 50 bond lengths, and 1% high and 13% for 53 coordination numbers. No formation energy or thermal conductivity was compared. Those cases had ε∞ from VASP's finite field at one k-point, so the index and κ with our DFT code's ε∞ haven't been compared with measurements.", "properties": {"density": {"bar": "met", "least_change_taken_as_resolved": "12%"}, "Young's modulus": {"bar": "missed, with an error in a change of 21% (23% among films), against a bar of 11% and 64% for predicting no change", "least_change_taken_as_resolved": "26%"}, "refractive index": {"bar": "missed, with an error in a change of 4.1% among films, against a bar of 3.5% and 19% for predicting no change", "least_change_taken_as_resolved": "7%"}, "dielectric constant κ": {"bar": "missed, with an error in a change of 37% (45% among films), against a bar of 15% and 90% for predicting no change", "least_change_taken_as_resolved": "57%"}, "mean bond length": {"bar": "missed, with an error in a change of 2.7% among films, against a bar of 2% and 22% for predicting no change", "least_change_taken_as_resolved": "4%"}, "mean coordination number": {"bar": "missed, with an error in a change of 13% (15% among films), against a bar of 10% and 69% for predicting no change", "least_change_taken_as_resolved": "17%"}}}, "atoms_in_the_cell": {"Hf": 4, "In": 6, "O": 54, "Sn": 2, "Zn": 33}, "density_g_per_cm3": 6.415, "youngs_modulus_gpa": 110.525, "mean_coordination": 4.578, "mean_bond_length_angstrom": 2.031, "formation_energy_ev_per_atom": -1.858, "static_dielectric_constant": 14.926, "refractive_index": 2.133, "bulk_modulus_gpa": 108.702, "shear_modulus_gpa": 41.534, "electronic_dielectric_constant": 4.315, "hse06_gap_between_levels_at_gamma_ev": 2.611, "failures": [], "structure_from_the_learned_potential": {"cubic_cell_side_angstrom": 10.667, "positions_angstrom": {"Hf": [[4.77, 6.661, 4.241], [1.134, 8.051, 9.9], [8.537, 1.194, 8.601], [7.412, 4.87, 4.136]], "In": [[6.925, 7.232, 6.681], [1.51, 7.3, 4.624], [8.764, 7.897, 3.9], [3.77, 8.099, 7.499], [9.497, 5.829, 1.098], [0.472, 4.438, 3.539]], "O": [[7.544, 8.899, 5.297], [1.89, 1.03, 7.113], [6.393, 0.202, 3.175], [3.388, 6.065, 7.908], [7.24, 0.765, 7.126], [4.191, 1.073, 9.063], [2.434, 4.556, 2.273], [2.226, 10.592, 3.766], [5.353, 9.212, 8.452], [2.998, 3.521, 9.899], [8.055, 2.22, 1.886], [4.699, 0.288, 5.798], [1.394, 3.753, 7.574], [0.547, 6.441, 2.714], [4.22, 2.722, 3.75], [9.541, 2.476, 7.028], [10.313, 1.944, 9.702], [1.922, 8.529, 1.111], [9.281, 3.969, 4.476], [8.328, 6.287, 5.407], [10.548, 8.694, 4.705], [1.463, 2.833, 4.503], [0.576, 7.357, 8.007], [6.24, 5.84, 8.155], [9.797, 7.555, 10.607], [0.393, 9.975, 10.083], [8.346, 6.178, 2.787], [9.936, 10.377, 7.516], [3.151, 5.727, 4.954], [5.929, 5.433, 5.421], [9.326, 0.634, 4.62], [0.586, 5.65, 5.515], [5.708, 8.225, 3.311], [4.514, 10.065, 1.15], [6.542, 8.021, 0.37], [4.174, 6.039, 0.747], [8.35, 9.238, 2.229], [1.569, 6.114, 10.49], [2.389, 1.677, 1.233], [4.183, 3.236, 6.676], [2.217, 8.71, 6.133], [5.774, 5.393, 2.871], [5.363, 2.877, 1.177], [10.542, 3.951, 1.398], [3.119, 7.632, 3.245], [5.046, 7.91, 5.862], [10.345, 0.407, 1.912], [6.859, 2.874, 4.581], [9.336, 5.082, 8.211], [8.178, 8.152, 8.007], [7.517, 2.764, 9.262], [8.033, 10.501, 10.026], [2.719, 8.921, 9.084], [7.643, 5.097, 0.245]], "Sn": [[2.356, 6.54, 1.652], [6.305, 9.346, 1.808]], "Zn": [[4.92, 4.92, 7.164], [0.306, 8.905, 6.791], [5.423, 0.386, 7.689], [0.694, 2.367, 6.249], [2.771, 10.579, 5.725], [8.552, 10.241, 6.157], [6.058, 2.064, 2.829], [5.26, 2.142, 5.446], [1.286, 0.206, 0.841], [0.251, 10.496, 3.791], [3.096, 3.827, 5.106], [3.134, 9.456, 2.404], [7.515, 4.688, 8.917], [0.776, 0.464, 8.571], [8.586, 2.277, 5.332], [4.068, 2.015, 0.065], [3.4, 5.409, 9.734], [7.059, 8.868, 9.368], [7.145, 3.141, 0.449], [4.338, 4.176, 2.2], [9.336, 9.565, 0.511], [9.581, 5.031, 6.256], [1.59, 5.652, 7.232], [2.627, 1.77, 3.18], [1.679, 3.557, 0.646], [8.424, 0.552, 2.884], [5.824, 9.69, 4.813], [6.155, 6.208, 0.949], [4.159, 9.903, 9.922], [2.988, 2.518, 8.116], [9.409, 6.946, 8.709], [10.452, 3.544, 8.622], [9.778, 2.148, 0.992]]}}, "structure_relaxed_by_dft": {"cubic_cell_side_angstrom": 10.646, "positions_angstrom": {"Hf": [[4.763, 6.645, 4.215], [1.13, 8.043, 9.858], [8.503, 1.221, 8.576], [7.409, 4.849, 4.124]], "In": [[6.919, 7.227, 6.652], [1.503, 7.278, 4.637], [8.768, 7.87, 3.881], [3.776, 8.076, 7.481], [9.485, 5.822, 1.088], [0.462, 4.408, 3.525]], "O": [[7.521, 8.874, 5.248], [1.873, 1.027, 7.107], [6.39, 0.206, 3.173], [3.378, 6.051, 7.894], [7.22, 0.806, 7.07], [4.182, 1.068, 9.039], [2.408, 4.545, 2.276], [2.249, 10.546, 3.76], [5.355, 9.195, 8.412], [2.986, 3.513, 9.885], [8.051, 2.197, 1.888], [4.685, 0.286, 5.786], [1.381, 3.741, 7.566], [0.516, 6.435, 2.707], [4.208, 2.709, 3.733], [9.505, 2.499, 7.034], [10.267, 1.944, 9.679], [1.93, 8.543, 1.115], [9.269, 3.943, 4.465], [8.329, 6.267, 5.395], [10.532, 8.675, 4.707], [1.452, 2.8, 4.49], [0.571, 7.348, 7.984], [6.206, 5.874, 8.14], [9.774, 7.553, 10.581], [0.386, 9.949, 10.063], [8.324, 6.154, 2.771], [9.902, 10.387, 7.518], [3.154, 5.711, 4.953], [5.934, 5.427, 5.409], [9.329, 0.629, 4.639], [0.591, 5.614, 5.498], [5.643, 8.23, 3.26], [4.526, 10.088, 1.139], [6.515, 8.015, 0.351], [4.153, 6.034, 0.757], [8.347, 9.218, 2.217], [1.545, 6.112, 10.474], [2.376, 1.639, 1.214], [4.177, 3.225, 6.666], [2.211, 8.69, 6.133], [5.768, 5.372, 2.861], [5.357, 2.878, 1.167], [10.517, 3.931, 1.38], [3.098, 7.593, 3.247], [5.034, 7.895, 5.832], [10.358, 0.397, 1.934], [6.842, 2.869, 4.56], [9.304, 5.086, 8.214], [8.181, 8.177, 7.95], [7.46, 2.779, 9.23], [7.99, 10.505, 10.012], [2.735, 8.897, 9.069], [7.633, 5.095, 0.243]], "Sn": [[2.33, 6.527, 1.654], [6.315, 9.355, 1.783]], "Zn": [[4.905, 4.923, 7.122], [0.3, 8.921, 6.784], [5.417, 0.402, 7.67], [0.671, 2.354, 6.237], [2.765, 10.562, 5.729], [8.518, 10.192, 6.162], [6.04, 2.06, 2.816], [5.251, 2.136, 5.431], [1.341, 0.075, 0.907], [0.275, 10.478, 3.81], [3.081, 3.803, 5.091], [3.216, 9.409, 2.436], [7.468, 4.702, 8.899], [0.757, 0.5, 8.582], [8.548, 2.261, 5.344], [4.064, 2.001, 0.072], [3.387, 5.398, 9.713], [7.059, 8.852, 9.334], [7.156, 3.139, 0.461], [4.322, 4.172, 2.185], [9.322, 9.558, 0.495], [9.57, 5.012, 6.26], [1.588, 5.635, 7.223], [2.623, 1.746, 3.16], [1.671, 3.514, 0.646], [8.423, 0.543, 2.912], [5.791, 9.67, 4.789], [6.144, 6.207, 0.953], [4.169, 9.879, 9.902], [2.976, 2.513, 8.104], [9.376, 6.948, 8.691], [10.425, 3.562, 8.627], [9.794, 2.105, 1.01]]}}, "run_times": ["r²SCAN response to a field in our DFT code, 4 runs (99 to 102 atoms): 32 to 37 s each on one H100."]}